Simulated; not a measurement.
{"formula": "SrLa2Mg", "space_group": "Immm", "property": "electric field gradients and quadrupole couplings", "method": {"name": "r²SCAN", "program": "dft", "known_error": "In our tests on 74 crystals, 83 quadrupole couplings of various elements lay typically 10% from the measured ones, and within 25% four times in five, though small ones can be far off."}, "notes": ["The gradients are for atoms at rest. Vzz is the tensor's principal value of largest size. A coupling is the size of eQVzz/h, for the isotope's tabulated quadrupole moment Q (Stone, IAEA, INDC(NDS)-0833, 2021)."], "caution": "Some of these results are doubtful; see the notes after them.", "structure": {"cell": {"a": 3.924, "b": 5.896, "c": 12.948}, "sites": [["Sr", "2a", 0, 0, 0], ["La", "4j", 0.5, 0, 0.2825], ["Mg", "2c", 0.5, 0.5, 0]], "relaxed_in": "r²SCAN", "starting_structure": "a calculated one from the Alexandria database"}, "values": {"sites": {"Sr": {"Vzz_1e21_V_per_m2": 4.42, "asymmetry": 0.59, "isotope": "87Sr", "quadrupole_coupling_size_MHz": 32.6, "highest_NQR_line_MHz": 5.28}, "La": {"Vzz_1e21_V_per_m2": 12.2, "asymmetry": 0.96, "Vzz_axis": "along b", "isotope": "139La", "quadrupole_coupling_size_MHz": 60.6, "highest_NQR_line_MHz": 11.7}, "Mg": {"Vzz_1e21_V_per_m2": 0.32, "asymmetry": 0.57, "isotope": "25Mg", "quadrupole_coupling_size_MHz": 1.53, "highest_NQR_line_MHz": 0.436}}}, "ground_state": {"method": "r²SCAN", "program": "dft", "energy_above_hull_meV_per_atom": 86, "magnetic_order": "none"}, "notes_on_the_results": {"notes": ["At Sr and Mg, a coarser mesh of k-points may change the gradient by up to a quarter, or by 0.04 × 10²¹ V/m² where it is small.", "Where the asymmetry is near 1, Vzz's sign and axis say little."]}, "run_times": {"this_property": ["r²SCAN single point with electric field gradients, 2 runs (4 atoms): 14 s (8,192 k-points) and 18 s (3,000 k-points) on 16 vCPUs."]}}